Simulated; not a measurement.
{"formula": "ZnBeSi2N4", "space_group": "I-4", "property": "point defect", "of": {"defect": "Be vacancy"}, "method": {"name": "r²SCAN supercell at one k-point, searched from several starting structures in PBEsol, corrected for its size, and set against HSE06's band edges", "program": "VASP 6.6.1, with our DFT code for the band edges and the permittivity, and pydefect 0.10.1 for the correction", "known_error": "This sort of defect wasn't checked systematically, but donors' levels deeper than 0.1 eV were 0.4 eV from measured ones on average, and anion vacancies' 0.6 eV, and localised holes were up to 0.8 eV too deep; formation energies were 0.5 eV off for Schottky and Frenkel pairs, nearly all in halides, and a like calculation of neutral oxygen vacancies was 0.8 eV off."}, "notes": ["Charges from +2 to −2 were calculated, in a supercell of 96 atoms whose images lie 9.9 Å apart. There, at one mean-value k-point, away from Γ, VASP relaxed 28 defect structures with PBEsol, and then, with r²SCAN, the best at each charge that the defect held. A relaxation stops, often at its first step in the second functional, once it is predicted to gain under 4 meV more in the first or 8 meV in the second, and that gain is counted. One that runs out of steps may have up to 50 meV left. The size correction (after Kumagai and Oba) uses a static permittivity of 8.7 to 9.1 by axis.", "Aligned by the mean electrostatic potential, HSE06's valence-band top lies 0.75 eV below r²SCAN's, and its conduction-band bottom 0.01 eV below r²SCAN's, whose gap is 4.04 eV with the supercell's settings. Unless it is said below, a deep level stays put while those edges move, so its depth changes by that edge's shift.", "At a charge of 0 or above, the vacancy's holes can bond the anions around it in many ways. So further starting structures brought those anions together, or moved one towards the empty site. The most promising new structures, if any, were also relaxed in r²SCAN, and count where it finds them clearly lower. A still lower one isn't ruled out.", "The remaining notes are on the crystal's structure and ground state.", "The gap in r²SCAN is typically 20 to 30% too narrow, by our tests."], "caution": "Some of these results are doubtful; see the notes after them.", "values": {"host_band_gap_eV": 4.79, "stable_charges": null, "transition_levels": [{"charges": "+1/0", "above_valence_band_eV": null, "below_conduction_band_eV": null}, {"charges": "0/-1", "above_valence_band_eV": null, "below_conduction_band_eV": null}, {"charges": "-1/-2", "above_valence_band_eV": 2.04, "below_conduction_band_eV": 2.75, "kind": "hole localised at the defect"}], "formation_energy_with_fermi_level_at_valence_band_top_eV": {"+1": null, "0": null, "-1": 6.45, "-2": 8.48}, "formation_energy_with_fermi_level_in_mid_gap_eV": 3.7, "growth_for_these_energies": {"favours_the_defect": "most", "chemical_potentials_from_elements_at_0_K_eV": {"Be": -1.92}, "in_equilibrium_with": ["the phases into which the crystal would decompose, in its place", "N₂ gas at 1000 K and 1 bar", "solid BeSiN₂ from the Materials Project", "solid Si₃N₄ from the Materials Project"]}, "opposite_growth": {"chemical_potentials_from_elements_at_0_K_eV": {"Be": -1.73}, "in_equilibrium_with": ["the phases into which the crystal would decompose, in its place", "elemental Zn", "solid BeSiN₂ from the Materials Project", "solid ZnSiN₂ from the Materials Project"], "adds_to_formation_energy_eV": 0.19}, "unpaired_electrons": {"+1": 3, "0": 2, "-1": 1, "-2": 0}, "capture_of_a_carrier": {"charge_before": -1, "captures": "electron", "zero_phonon_line_eV": 2.75, "relaxation_energy_eV": 0.67, "mean_phonon_energy_meV": 92, "huang_rhys_factor": 7.3, "classical_barrier_to_nonradiative_capture_eV": 1.62, "emission_peak_if_radiative_eV": 2.08, "emission_width_at_300_K_eV": 0.6}}, "structure": {"cell": {"a": 4.24, "c": 8.256}, "sites": [["Zn", "2a", 0, 0, 0], ["Be", "2c", 0, 0.5, 0.25], ["Si", "2b", 0, 0, 0.5], ["Si", "2d", 0, 0.5, 0.75], ["N", "8g", 0.219, 0.2311, 0.6336]], "relaxed_in": "r²SCAN", "starting_structure": "a calculated one from the Open Quantum Materials Database"}, "ground_state": {"method": "r²SCAN", "program": "our DFT code", "energy_above_hull_meV_per_atom": 51, "magnetic_order": "none"}, "notes_on_the_results": {"notes": ["The level (0/−1) isn't settled, since if the localised hole comes out too deep, it comes out too near the valence band. At the level (−1/−2) the hole is localised on a single N (one with 2 Si and 1 Zn neighbours). Its energy is taken from the orbital that it empties, in the distorted cell with that orbital filled, since r²SCAN would spread it out, and moves with the valence-band top from r²SCAN to HSE06. It isn't clear whether one of its orbitals shifts with a band edge from r²SCAN to HSE06, which leaves its donor level unsettled.", "At a charge of −2, its 4 nearest N (at first 1.82 Å away) move about 0.2 Å outwards. At a charge of 0, with two unpaired electrons and 63% of the atoms' spin on four N, its 4 nearest N (at first 1.82 Å away) move about 0.25 Å outwards. At a charge of +1, with three unpaired electrons and 67% of the atoms' spin on four N, its 4 nearest N (at first 1.82 Å away) move about 0.25 Å outwards. At a charge of −1 the defect has the localised hole. 65% of its orbital is on one N, with 6% on one Zn nearby. The N's 2 bonds to Si, of 1.67 Å, lengthen by 0.07 Å, and its bond to Zn, of 1.91 Å, lengthens by 0.02 Å.", "These energies put the crystal 51 meV per atom above its competing phases of other formulas, so it is taken as level with them, which narrows the chemical potentials' range or fixes them.", "At a charge of −1 the defect can capture an electron from the conduction-band bottom, which frees 2.75 eV. The atoms then move, by 1.0 amu^½ Å in mass-weighted distance, and give 0.67 eV to phonons, so the emission peaks at 2.08 eV. Of that relaxation, 0.20 eV is the correction for the cell's size, mostly for the ions' polarisation beyond it. The motion and its forces are only those within the cell. By the forces that set off that motion, the phonons' mean energy is 92 meV, and so the Huang–Rhys factor is 7.3. That makes the band 0.58 eV wide at half its height in the cold, and 0.60 eV at 300 K. The two states' parabolas cross 1.6 eV up, which is the classical barrier to capture without light. Any error in HSE06's gap passes into these energies. Stiff modes rule the phonons' mean energy, so the Huang–Rhys factor is a lower bound. In our tests in GaN, this method's emission peaks were 0.15 to 0.9 eV too low.", "This method gives each carrier all of its band edge's move from r²SCAN to HSE06, or none of it, though a carrier may really take a part. Carriers that several atoms near the defect share are given none, which may leave the calculated state too low at a charge of +2, +1 and 0. Carriers in a wide orbital are given all of it, which raises the calculated state by 0.8 eV at a charge of +2, and may be too much. So the energy at a charge of +2, +1 or 0 turns on that, and isn't settled. That leaves the list of stable charges and the levels (+1/0) and (0/−1) unsettled.", "Whether the perfect crystal traps a hole as deeply isn't known.", "These numbers aren't settled, and are only for information. The charges that came out stable are +1, 0, −1 and −2. With the Fermi level at the valence-band top, the formation energy came out at 4.27 eV at a charge of +2, 3.94 eV at +1 and 5.02 eV at 0. Counted from the valence-band top, the runs put the level (+1/0) at 1.08 eV and the level (0/−1) at 1.43 eV.", "N₂ is taken as no richer than at 1000 K and 1 bar, and all else is at 0 K. With the Fermi level less than 0.54 eV below the conduction-band bottom its energy is below zero, so it would form until it had pushed the Fermi level back. No growth is in equilibrium with so unstable a crystal. Its own atoms' chemical potentials are on average 0.05 eV higher than those that are used, and one element's may be many times that, which would shift the formation energies, but not the levels.", "Each charge's spin was chosen at a k-point that splits degenerate levels, and in PBEsol unless another came close there, so a higher one may be the true one. HSE06 often makes so wide a gap too narrow, by a few tenths of an eV or, in the widest, by over 2 eV, so levels may lie further from one edge or both than is given, and one just inside the true gap may be missed. The edges' error also passes into the formation energies of charged states, and of those with a shallow or localised carrier."]}, "run_times": {"this_property": ["Our DFT code, r²SCAN single point (8 atoms, 128 k-points): 6 s on 4 vCPUs (Intel Xeon Platinum 8259CL).", "Our DFT code, HSE06 single point with band energies (8 atoms, 75 k-points, bands at 3 k-points): 19 s on 16 vCPUs (AMD EPYC).", "Our DFT code, r²SCAN single point with band energies (8 atoms, 245 k-points, bands at 4 k-points): 7 s on 4 vCPUs (AMD EPYC).", "Our DFT code, r²SCAN DFPT Γ-point phonons, permittivity and Born charges with their ground state (8 atoms, 128 k-points, further k-points of its own for the field's response): 12 s on 16 vCPUs (AMD EPYC).", "pydefect, finite-size charge corrections, 34 runs: 2 to 7 s each on 4 vCPUs, summing to 80 s.", "Its runs, timed or not, include those on the perfect crystal, and any on an element, but not those behind its hull of competing phases."]}}